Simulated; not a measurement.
{"formula": "Hg2Cd2ZnSe5", "space_group": "I-4m2", "property": "point defect", "of": {"defect": "Se vacancy", "site": ["Se", "2c", 0, 0.5, 0.25]}, "method": {"name": "r²SCAN+rVV10 supercell at one k-point, searched from several starting structures in PBEsol, corrected for its size, and set against HSE06's band edges", "program": "VASP 6.6.1, with our DFT code for the band edges and the permittivity, and pydefect 0.10.1 for the correction", "known_error": "Seven anion vacancies' levels were 0.6 eV from measured ones on average; formation energies were 0.5 eV off for Schottky and Frenkel pairs, nearly all in halides, and a like calculation of neutral oxygen vacancies was 0.8 eV off."}, "notes": ["Only the nearest neighbours are listed, so longer bonds may be left out."], "caution": "The crystal's structure or ground state is in some doubt; see the notes after the results.", "values": {"host_band_gap_eV": 0.78, "stable_charges": [2, 0], "transition_levels": [{"charges": "+2/0", "above_valence_band_eV": 0.41, "below_conduction_band_eV": 0.37}], "formation_energy_with_fermi_level_at_valence_band_top_eV": {"+2": -0.03, "0": 0.79, "-1": 2.18, "-2": 3.23}, "formation_energy_with_fermi_level_in_mid_gap_eV": 0.75, "growth_for_these_energies": {"favours_the_defect": "most", "chemical_potentials_from_elements_at_0_K_eV": {"Se": -0.51}, "in_equilibrium_with": ["the phases into which the crystal would decompose, in its place", "elemental Hg", "solid HgSe from the Materials Project"]}, "opposite_growth": {"chemical_potentials_from_elements_at_0_K_eV": {"Se": 0.0}, "in_equilibrium_with": ["the phases into which the crystal would decompose, in its place", "elemental Se"], "adds_to_formation_energy_eV": 0.51}}, "structure": {"cell": {"a": 4.239, "c": 30.427}, "sites": [["Hg", "4e", 0, 0, 0.1977], ["Cd", "4e", 0, 0, 0.406], ["Zn", "2a", 0, 0, 0], ["Se", "2c", 0, 0.5, 0.25], ["Se", "4f", 0, 0.5, 0.0424], ["Se", "4f", 0, 0.5, 0.6452]], "relaxed_in": "r²SCAN+rVV10", "starting_structure": "a calculated one, made by putting other elements into a structure from the Materials Project or the Crystallography Open Database and relaxing it with the learned potential PET-OMat"}, "ground_state": {"method": "r²SCAN+rVV10", "program": "our DFT code", "energy_above_hull_meV_per_atom": 23, "magnetic_order": "none"}, "notes_on_the_results": {"notes": ["Charges from +2 to −2 were calculated, in a supercell of 50 atoms whose images lie 9.5 Å apart. There, at one mean-value k-point, away from Γ, VASP relaxed 17 defect structures with PBEsol, and then, with r²SCAN+rVV10, the best at each charge that the defect held. A relaxation stops, often at its first step in the second functional, once it is predicted to gain under 4 meV more in the first or 8 meV in the second, and that gain is counted. One that runs out of steps may have up to 50 meV left. The size correction (after Kumagai and Oba) uses a static permittivity taken as 12.3 to 15.5 by axis. In our DFT code's perturbation theory with r²SCAN a polar vibration is too near zero in frequency to fix the permittivity, and that vibration is taken as real and very soft. That functional gives this crystal a direct gap of only 0.32 eV, so the permittivity is a rough one, from a coarse k-mesh that avoids the points of high symmetry. Of three sites it is on the one that is lowest at a charge of +2, by 0.43 and 0.86 eV in PBEsol. Its other charges were started only there, and on another site its levels may differ.", "Aligned by the mean electrostatic potential, HSE06's valence-band top lies 0.25 eV below r²SCAN+rVV10's, and its conduction-band bottom 0.26 eV above r²SCAN+rVV10's, whose gap is 0.27 eV with the supercell's settings. These values leave out spin–orbit coupling, which narrows the ground state's gap by 0.09 eV. Unless it is said below, a deep level stays put while those edges move, so its depth changes by that edge's shift.", "The level (+2/0) takes more than one electron at once (negative U), and there the charge +1 lies 0.35 eV higher by a hydrogen-like estimate.", "At a charge of +2, its 4 nearest Hg (at first 2.65 Å away) move about 0.6 Å outwards. At a charge of 0, one Hg atom nearby moves 1.0 Å towards the site, and then has 1 Hg at 2.67 Å and 3 Se at 2.71 to 2.99 Å, while one other Hg atom moves 1.0 Å towards the site.", "These energies put the crystal 23 meV per atom above its competing phases of other formulas, which is within the functional's error, so it is taken as level with them, which narrows the chemical potentials' range or fixes them.", "With the Fermi level less than 0.02 eV above the valence-band top its energy is below zero, so it would form until it had pushed the Fermi level back.", "The remaining notes are on the crystal's structure and ground state.", "In r²SCAN+rVV10, a gap as narrow as this crystal's is often half the real one, or less."]}, "run_times": {"this_property": ["Our DFT code, r²SCAN single point, 2 runs (10 atoms): 13 s (49 k-points) and 24 s (243 k-points) on 4 vCPUs (AMD EPYC).", "Our DFT code, r²SCAN single point with band energies, 3 runs (10 atoms, 81 k-points): from 18 s (bands at 3 k-points) to 37 s (bands at 60 k-points) on 4 vCPUs (AMD EPYC), summing to 73 s.", "Our DFT code, HSE06 single point (10 atoms, 81 k-points): 80 s on 16 vCPUs (AMD EPYC).", "Our DFT code, r²SCAN single point with band energies (10 atoms, 81 k-points, bands at 4 k-points): 16 s on 4 vCPUs (AMD EPYC).", "Our DFT code, r²SCAN DFPT permittivity and Born charges with their ground state (10 atoms, 25 k-points): 8.1 min on 4 vCPUs (AMD EPYC).", "Our DFT code, r²SCAN DFPT Γ-point phonons with their ground state (10 atoms, 25 k-points): 42 min on 4 vCPUs (AMD EPYC).", "pydefect, finite-size charge corrections, 17 runs: 2 to 3 s each on 4 vCPUs (AMD EPYC), summing to 41 s.", "Its runs, timed or not, include those on the perfect crystal, and any on an element, but not those behind its hull of competing phases."]}}